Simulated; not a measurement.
{"formula": "Ti2V3W2", "space_group": "R-3m", "property": "plasma frequency and Fermi velocity", "method": {"name": "r²SCAN", "program": "The DFT code and BoltzTraP2 26.3.1", "known_error": "In our tests on 28 metals, its plasma frequencies missed the measured ones by 13% in the median and were mostly too high, most of all in the magnets Fe and FeSn, at 1.7 and 2.6 times the measured."}, "notes": ["BoltzTraP2 interpolated the bands from 765 irreducible k-points. The sums over the Fermi surface are at 300 K, without spin–orbit coupling. The plasma frequency is Drude's, unscreened. All electrons are taken to have one mean free path λ, which isn't calculated. Correlations that make electrons heavier are left out.", "These are the figures of the magnetic order that is given, and can change much with that order.", "The remaining notes are on the crystal's structure and ground state.", "A non-collinear magnetic order, of which none was calculated, may be lower.", "r²SCAN can give a metal moments that are too large, or that the real one lacks, and can choose the wrong order.", "r²SCAN's large moments on V made several metals' volumes over 5% too large in our tests."], "structure": {"cell": {"a": 4.398, "c": 19.078}, "sites": [["Ti", "6c", 0, 0, 0.425], ["V", "3a", 0, 0, 0], ["V", "6c", 0, 0, 0.2866], ["W", "6c", 0, 0, 0.1432]], "relaxed_in": "r²SCAN", "starting_structure": "a calculated one from the Alexandria database"}, "values": {"plasma_frequency_eV": 3.42, "rms_fermi_velocity_1e5_m_per_s": 2.72, "resistivity_times_mean_free_path_1e-16_ohm_m2": 12.5, "lowest_plasma_frequency_eV": 2.64, "highest_plasma_frequency_eV": 3.75, "resistivity_times_mean_free_path_along_best_axis_1e-16_ohm_m2": 10.3, "resistivity_times_mean_free_path_along_worst_axis_1e-16_ohm_m2": 21.7}, "ground_state": {"method": "r²SCAN", "program": "dft", "energy_above_hull_meV_per_atom": 33, "magnetic_order": "antiferromagnetic"}, "notes_on_the_results": {"notes": ["The plasma frequency is 3.75 eV in the ab plane and 2.64 along c, with a root mean square of 3.42. On their own k-mesh, these sums have 0.92 states per eV and atom at the Fermi level.", "The resistivity times λ is 10.3 × 10⁻¹⁶ Ω m² in the ab plane and 21.7 along c, with a harmonic mean of 12.5."]}, "run_times": {"this_property": ["r²SCAN single point with band energies, 8 runs (14 atoms, 432 k-points, spin-polarised): from 17 s (bands at 111 k-points) to 1.9 min (bands at 320 k-points) on 16 vCPUs, summing to 6.0 min.", "BoltzTraP2, band interpolation and Boltzmann transport, 4 runs (14 atoms): from 7 s (24 bands, 49 irreducible k-points) to 10 s (26 bands, 765 irreducible k-points) on 4 vCPUs, summing to 32 s.", "Together these used 98 vCPU-minutes."]}}